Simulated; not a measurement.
{"formula": "SrPtZn4", "space_group": "P-6m2", "property": "electric field gradients and quadrupole couplings", "method": {"name": "r²SCAN", "program": "dft", "known_error": "These runs use's own PAW data, which differ from the ground state's."}, "notes": ["The gradients are for atoms at rest. Vzz is the tensor's principal value of largest size. A coupling is the size of eQVzz/h, for the isotope's tabulated quadrupole moment Q (Stone, IAEA, INDC(NDS)-0833, 2021). A site's number counts its element's sites in the structure's order.", "Spin–orbit coupling is left out, which can move the gradients at and beside Pt. In our tests it moved some heavy elements' by next to nothing, and Bi's in Bi₂Se₃ by over half.", "We haven't compared a gradient at Pt with measurement, so the known error doesn't cover it."], "caution": "Some of these results are doubtful; see the notes after them.", "values": {"sites": {"Sr": {"Vzz_1e21_V_per_m2": 8.08, "asymmetry": 0.0, "isotope": "87Sr", "quadrupole_coupling_size_MHz": 59.6, "highest_NQR_line_MHz": 9.94}, "Pt": {"Vzz_1e21_V_per_m2": -6.31, "asymmetry": 0.0, "Vzz_axis": "along c"}, "Zn1": {"Vzz_1e21_V_per_m2": -3.96, "asymmetry": 0.0, "isotope": "67Zn", "quadrupole_coupling_size_MHz": 11.7, "highest_NQR_line_MHz": 3.51}, "Zn2": {"Vzz_1e21_V_per_m2": 6.12, "asymmetry": 0.77, "isotope": "67Zn", "quadrupole_coupling_size_MHz": 18.1, "highest_NQR_line_MHz": 4.96}}}, "structure": {"cell": {"a": 5.477, "c": 4.225}, "sites": [["Sr", "1a", 0, 0, 0], ["Pt", "1c", "1/3", "2/3", 0], ["Zn", "1e", "2/3", "1/3", 0], ["Zn", "3k", 0.4988, 0.5012, 0.5]], "relaxed_in": "r²SCAN", "starting_structure": "a calculated one, made by putting other elements into a structure from the Materials Project or the Crystallography Open Database and relaxing it with the learned potential PET-OMat"}, "ground_state": {"method": "r²SCAN", "program": "dft", "energy_above_hull_meV_per_atom": 44, "magnetic_order": "none"}, "notes_on_the_results": {"notes": ["By Löwdin's projections in the DFT code, Pt's d orbitals hold 9.30 electrons, and dxy + dx²−y² − (dxz + dyz)/2 − dz² is +0.05, with z along the axis of Vzz. These counts move charge from anions to cations, so they compare only between sites with like neighbours, and to about 0.03 electron. A positive imbalance makes Vzz more positive, but uneven p orbitals, which aren't counted, often outweigh it.", "The gradient at Pt is what is left of large parts that cancel.", "At Sr, Zn1 and Zn2, a coarser mesh of k-points may change the gradient by up to a quarter, or by 0.04 × 10²¹ V/m² where it is small."]}, "run_times": {"this_property": ["r²SCAN single point with electric field gradients (6 atoms, 4,275 k-points): 49 s on 4 vCPUs (Intel Xeon).", "r²SCAN single point with electric field gradients on a coarser k-mesh as a check (6 atoms, 2,160 k-points): 44 s on 4 vCPUs (Intel Xeon).", "r²SCAN single point (6 atoms, 972 k-points): 21 s on 4 vCPUs (AMD EPYC).", "Together these used 7.6 vCPU-minutes."]}}